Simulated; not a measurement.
{"formula": "CrNiP", "space_group": "Pnma", "property": "relaxed structure and formation energy", "method": {"name": "r²SCAN", "program": "dft", "known_error": "On magnetic metals in our tests, it missed measured formation enthalpies by 0.08 eV per atom and volumes by 2% on average. Its competing phases and elements may have used any of our builds. Put on one zero, their energies agreed within 0.13 meV per atom in nine of ten, but about one magnetic run in fifty ended in another state."}, "notes": ["A learned potential took the relaxation's first steps, and DFT finished it. No distortion of lower symmetry was looked for, except any that an order of spins or orbitals brings, so the crystal may be unstable against one.", "The hull is built from a list of measured and predicted phases of these elements, in the same method. Most of those were relaxed by a learned potential and then loosely by DFT, which in a few left the potential's cell as it was.", "In our tests the cohesive energies of 22 transition metals missed by 0.4 eV per atom on average, and a compound carries its elements' errors in proportion.", "The states at the Fermi level are averaged over about 0.1 eV.", "r²SCAN puts the magnetic metals Cr, Fe and Co too low in energy beside many of their compounds, so one that has been made can seem unstable, most of all where that element is among its competing phases. In our tests, the formation energies of CoSb, Co₂P, Zr₂Co, HfCo₂, FeGe, FeSi and Cr₃Si lay about 0.1 to 0.2 eV per atom above measured ones, but those of Pt's alloys with Cr or Fe (CrPt₃, FePt, FePt₃ and Fe₃Pt) lay about as far below.", "r²SCAN can give a metal moments that are too large, or that the real one lacks, and can choose the wrong order.", "r²SCAN's large moments on Cr made several metals' volumes over 5% too large in our tests."], "values": {"formation_energy_eV_per_atom": -0.612, "energy_above_hull_meV_per_atom": 0, "cohesive_energy_eV_per_atom": 4.45, "band_gap_eV": 0.0, "states_at_fermi_level_per_eV_per_atom": 0.15, "unenhanced_sommerfeld_coefficient_mJ_per_K2_per_mol_of_atoms": 0.35, "density_g_per_cm3": 6.62, "volume_Å3_per_atom": 11.84, "magnetic_order": "ferromagnetic", "kind_of_order_is_decided_in_this_method": true, "net_moment_μB_per_formula_unit": 3.01, "dimensions_of_bonding": 3, "is_polar": false, "nearest_neighbours_Å": {"Ni–P": 2.22, "Cr–P": 2.43}, "neighbours": {"Cr": "5 P (1 at 2.43, 2 at 2.48 and 2 at 2.56 Å), 6 Ni (2 at 2.72, 3 at 2.74 and 1 at 2.83 Å) and 2 Cr at 2.94 Å", "Ni": "4 P (1 at 2.22, 2 at 2.27 and 1 at 2.30 Å), 2 Ni at 2.55 Å and 6 Cr (2 at 2.72, 3 at 2.74 and 1 at 2.83 Å) [NiP₄ tetrahedron, angles 98 to 117°]", "P": "4 Ni (1 at 2.22, 2 at 2.27 and 1 at 2.30 Å) and 5 Cr (1 at 2.43, 2 at 2.48 and 2 at 2.56 Å)"}, "lowest_mixture_of_other_formulas": [{"formula": "Cr3NiP2", "space_group": "Pmc2_1", "share_of_atoms": 0.667, "formation_energy_eV_per_atom": -0.475, "structure_is_by_analogy": true}, {"formula": "Ni2P", "space_group": "Fm-3m", "share_of_atoms": 0.333, "formation_energy_eV_per_atom": -0.524, "structure_is_from": "Alexandria"}], "energy_above_that_mixture_meV_per_atom": -121}, "measured": ["The measured net moment is 0.816 μB per formula unit, with 9.7% by weight of a second CrNiP phase, at 4.2 K, from an Arrott plot of magnetisation, on a polycrystal (Stadnik et al., Journal of Physics: Condensed Matter, 2008).", "A measured moment includes the orbital part, which a calculation without spin–orbit coupling leaves out.", "Measured: net moment 0.272 μB/atom (with 9.7% by weight of a second CrNiP phase, at 4.2 K, from an Arrott plot of magnetisation, on a polycrystal).", "Measured: saturation moment per atom 0.272 μB (polycrystal, 4.2 K, SQUID magnetometry)."], "structure": {"cell": {"a": 5.942, "b": 3.519, "c": 6.795}, "sites": [["Cr", "4c", 0.0319, 0.25, 0.1711], ["Ni", "4c", 0.138, 0.25, 0.5629], ["P", "4c", 0.2581, 0.25, 0.8729]], "relaxed_in": "r²SCAN", "before_relaxation": {"source": "a calculated one from the Materials Project", "space_group": "Pnma", "cell": {"a": 5.833, "b": 3.527, "c": 6.826}, "sites": [["Cr", "4c", 0.0328, 0.25, 0.1715], ["Ni", "4c", 0.1407, 0.25, 0.5611], ["P", "4c", 0.2548, 0.25, 0.8731]]}}, "notes_on_the_results": {"notes": ["Through its 5 P, Cr shares edges with 6 Cr and 6 Ni, and corners with 8 Cr (Cr–P–Cr 136 to 140°) and 8 Ni. Through its 4 P, Ni shares edges with 6 Cr and 2 Ni, and corners with 8 Cr and 8 Ni (Ni–P–Ni 102 to 129°).", "The formation energy is relative to antiferromagnetic bcc Cr, ferromagnetic fcc Ni and black P (measured enthalpies usually start from red P or else from white P, which lies higher).", "The Ni₂P in the mixture lies 33 meV per atom below a measured form, which is in space group P-62m (COD 1537576).", "Another structure of this formula, one from the Materials Project in space group P-62m, lies 19 meV per atom above the crystal.", "The relaxed crystal is itself among the listed phases, one from the Materials Project, and the Materials Project or the COD lists a sample in its space group.", "It has no gap, as the valence and conduction bands overlap, by at least 0.45 eV."]}, "run_times": {"relaxation_and_ground_state": ["r²SCAN single point, 2 runs (12 atoms): 9 s (320 k-points, light settings) and 12 s (72 k-points, spin-polarised) on 4 vCPUs (AMD EPYC).", "r²SCAN single point, 19 runs (spin-polarised): from 6 s (12 atoms, 320 k-points, light settings) to 38 s (24 atoms, 300 k-points) on 16 vCPUs (AMD EPYC), summing to 5.8 min.", "r²SCAN relaxation, 3 runs (spin-polarised): from 18 s (12 atoms, 280 k-points, 7 steps) to 36 s (24 atoms, 128 k-points, 5 steps) on 16 vCPUs (AMD EPYC), summing to 74 s.", "r²SCAN single point with band energies, 5 runs (12 atoms, 600 k-points, spin-polarised): from 16 s (bands at 24 k-points) to 32 s (bands at 422 k-points) on 16 vCPUs (AMD EPYC), summing to 2.0 min.", "Together these used 2.4 vCPU-hours."]}}